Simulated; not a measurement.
{"formula": "Ni2S3", "space_group": "R-3c", "property": "electric field gradients and quadrupole couplings", "method": {"name": "r²SCAN", "program": "our DFT code", "known_error": "In our tests on 74 crystals, none a known magnet or with a U, 83 quadrupole couplings lay typically 10% from the measured ones, but small ones can be far off, and in four salts with nearly degenerate d orbitals Fe's Mössbauer splittings were mostly 1.6 to 3 times too large."}, "notes": ["The gradients are for atoms at rest. Vzz is the tensor's principal value of largest size. A coupling is the size of eQVzz/h, for the isotope's tabulated quadrupole moment Q (Stone, IAEA, INDC(NDS)-0833, 2021).", "The gradient at Ni is less sure than the known error says. In our repeats of gradients over 0.3 × 10²¹ V/m² that passed our other checks, our DFT code's and VASP's sizes differed by over a quarter at 17 of 48 sites of Ni and 12 of 44 of Ir, against 4% of all others.", "The gradients are those of the magnetic state, whose order, uneven filling of the orbitals or slight distortion can give a site a gradient or an asymmetry that the structure's symmetry forbids. Where it makes a site's atoms differ, the largest is given. An NQR line leaves out the hyperfine field of that order, which would split it.", "The remaining notes are on the crystal's structure and ground state.", "Without a U, r²SCAN can turn an insulating sulfide or selenide with moments into a metal, as r²SCAN did GaV₄S₈ in our tests, though most such metals had no gap in HSE06 either."], "caution": "Some of these results are doubtful; see the notes after them.", "structure": {"cell": {"a": 5.79, "c": 15.363}, "sites": [["Ni", "12c", 0, 0, 0.1529], ["S", "18e", 0.3058, 0, 0.25]], "relaxed_in": "r²SCAN", "starting_structure": "a calculated one from the Alexandria database"}, "values": {"sites": {"Ni": {"Vzz_1e21_V_per_m2": -0.4, "asymmetry": 0.0, "isotope": "61Ni", "quadrupole_coupling_size_MHz": 1.55, "highest_NQR_line_MHz": 0.776}, "S": {"Vzz_1e21_V_per_m2": -7.8, "asymmetry": 0.04, "Vzz_axis": "at 69° to its shortest bond (to Ni)", "isotope": "33S", "quadrupole_coupling_size_MHz": 13.1, "highest_NQR_line_MHz": 6.54}}}, "ground_state": {"method": "r²SCAN", "program": "our DFT code", "energy_above_hull_meV_per_atom": 94, "magnetic_order": "antiferromagnetic"}, "notes_on_the_results": {"notes": ["Among the atoms of S, Vzz lies along 3 different directions.", "By Löwdin's projections, S's p orbital along the axis of Vzz holds 1.62 electrons, and the two across it 1.46 each on average. These counts move charge from anions to cations, so they compare only between sites with like neighbours, and to about 0.03 electron. In our tests an imbalance of under 0.2 electron followed the gradient poorly.", "At Ni, a coarser mesh of k-points may change the gradient by up to a quarter, or by 0.04 × 10²¹ V/m² where it is small.", "The remaining notes are on the crystal's structure and ground state.", "DFT often gives a metal weak moments that the real one lacks, so this one's may not be real."]}, "run_times": {"this_property": ["Our DFT code, r²SCAN single point with electric field gradients, 2 runs (10 atoms, spin-polarised): 65 s (11×11×11 k-mesh) and 87 s (14×14×14 k-mesh) on 16 vCPUs (AMD EPYC).", "Our DFT code, r²SCAN single point (10 atoms, 9×9×9 k-mesh, spin-polarised): 38 s on 16 vCPUs (AMD EPYC).", "Together these used 51 vCPU-minutes."]}}